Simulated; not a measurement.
{"defect": "interstitial O", "place": "0.3 Å into the amorphous InGaZn₄O₇ from interface 1, amorphous InGaZn₄O₇ under amorphous Al₂O₃", "stack": "amorphous Al₂O₃ on amorphous InGaZn₄O₇", "series": ["interstitial O in a stack of amorphous Al₂O₃ on amorphous InGaZn₄O₇, by its depth at interface 1, amorphous InGaZn₄O₇ under amorphous Al₂O₃"], "model": "The clean cell has 273 atoms and is 11.0 × 11.0 Å in the plane. It repeats 14 Å of amorphous InGaZn₄O₇ and 11 Å of amorphous Al₂O₃, with no vacuum. The periodic stack has 14 Å of amorphous InGaZn₄O₇ and 11 Å of amorphous Al₂O₃, with two abrupt interfaces and no hydrogen. Both glasses were melted and quenched together, with walls to keep their cations from mixing, on the learned potential NEP89, and then annealed on the learned potential PET-MAD, while a restraint kept the layers from polarising along the normal. This one was chosen from 10 that r²SCAN relaxed, by their energies, gaps, built-in fields and odd coordinations. r²SCAN aged it by keeping whichever of 490 local disturbances lowered it, and relaxed its atoms and its period at a fixed area. The disorder of so small a cell leaves a built-in field of about 0.6 V/nm in the amorphous Al₂O₃, in r²SCAN. It is one model of many possible local structures.", "method": "Plane-wave PAW DFT in our DFT code, with waves that fade out about a cutoff of 510 eV and end at 561, the one k-point (¼, ¼, ¼) and 0.01 eV of Gaussian smearing. The meta-GGA r²SCAN and the screened hybrid HSE06 each relaxed all the atoms, at a fixed lattice. The learned potential PET-MAD, which knows no charge, relaxed 78 starts near this site and proposed 32 forms. Rough neutral single points, and then the relaxed states' orbitals, suggested which charges could be stable with the Fermi level between about -0.2 and 4.1 eV on HSE06's scale below. No charge past ±4 was tried, nor past ±2 in a cell that differs from the clean one only by an O atom or an added H. r²SCAN relaxed the likeliest forms, and some that were built by rule, with the charge +2, +1, 0, −1 or −2. In each charge that it held, it also relaxed any new form among the lowest two that another learned potential found from those forms and 32 or more distortions. That search had two rounds, whose starts and forms are counted together, repeats included. The second had more and other distortions, and handed up to twice as many forms to r²SCAN. HSE06 relaxed the lowest of them and further starts, with the charge +2, +1, 0, −1 or −2. Each charge's lowest state was then solved again, in every functional, with a free spin and a search for lower electronic states. A charge counts only if it stays at the defect. Its periodic images are removed by this study's own solution of Komsa and Pasquarello's model, with a Gaussian charge and a fitted dipole between layers of calculated permittivity, lined up at the far atoms. As a check, HSE06 relaxed each state again in a cell of twice the area, without that search. A layer's band edges are calculated apart, in the same functional on a k-mesh, and lined up by the potential at its inner atoms. They are the bulk material's, and lack a thin layer's confinement, though a monolayer's are those of the lone sheet. A crystal's have r²SCAN's shift from spin–orbit coupling, which nothing else has, and a glass's lie in the tails of its bands. No energy has vibrations or temperature.", "known_errors": "Against 10 measured levels of dangling bonds at Si and SiC under SiO₂, HSE06 was 0.58 eV off on average (28% of the gap). That failed our check, as it did no better between like cases than predicting no change. On Si its +1/0 levels were on average 0.31 eV too low (28%), and its 0/−1 levels 0.13 eV too high (12%). On SiC those of a C adatom over a second-layer C, which may not be the measured centre, were 2.01 eV too high (62%). Against 46 measured levels of main-group defects in bulk crystals, placed in the middle of such stacks' channels, HSE06 gave a value for 43, and was 0.13 eV off on average (7% of the gap). That missed our marks, but beat predicting no change between like cases. Against 24 measured levels of transition metals placed likewise, HSE06 was 0.18 eV off on average (13% of the gap). That passed our check. Against 9 measured levels in insulators, which are less surely assigned, HSE06 gave a value for 7, and was 0.54 eV off on average (8% of the insulator's calculated gap), mostly too low. That missed our marks, but beat predicting no change between like cases. Against 36 measured valence offsets at insulators, HSE06 was 0.73 eV off on average (36% of their size), mostly too low. That missed our marks, but beat predicting no change between like cases. HSE06's isotropic hyperfine couplings were a median of 22% from 9 measured ones. That missed our marks, but beat predicting no change between like cases. A 4×4 k-mesh moved r²SCAN's formation energies of seven defects by up to 0.03 eV (about 1%) in a stack on Si that is 12 Å wide, and a Si vacancy's by 0.18 eV (about 5%) in one of 11 Å. The search for forms had one round unless the method says two, and it can miss a lower one, above all in a glass. After one round, a harder search put some charge over 0.1 eV lower in r²SCAN in 18 of 70 random defects, by 0.55 eV on average (19% of those formation energies) and up to 1.3. After two, a third round did so in 8 of 50 others, by 0.47 eV on average (23% of those formation energies) and up to 1.0. A state with fewer than two unpaired electrons had our DFT code's light search for lower electronic states, and its standard one lowered none of 180 such states. In 139 defects, VASP's r²SCAN levels on the same structures differed by 0.02 eV on average (0.8% of the first layer's HSE06 gap).", "notes": ["In charge +1 the atoms ended in different forms in HSE06 and r²SCAN, so part of their difference is one of structure.", "In HSE06's charge +1 and 0 the added atom has displaced one of the stack's own, which leaves O118 or O104 as the interstitial. ", "A cell of twice the area moves HSE06's energy of charge +1 by +0.22 eV, 0 by +0.30 eV and −2 by +0.23 eV, so the values aren't converged to better than that.", "The defect may have further levels in its own layer's wider gap, since a charge whose orbital lies in the bands of amorphous InGaZn₄O₇ can't be kept on it here.", "A level within about 1 eV of an edge of amorphous Al₂O₃ may be that of a carrier which the glass traps by itself, beside the defect.", "In charge +1 it lies 3.4 Å into the amorphous InGaZn₄O₇ from interface 1, amorphous InGaZn₄O₇ under amorphous Al₂O₃.", "In charge −1 it lies 0.8 Å into the amorphous Al₂O₃ from interface 1, amorphous InGaZn₄O₇ under amorphous Al₂O₃.", "In charge −2 it lies 1.1 Å into the amorphous Al₂O₃ from interface 1, amorphous InGaZn₄O₇ under amorphous Al₂O₃.", "In HSE06 the valence band of amorphous Al₂O₃ reaches into the gap of amorphous InGaZn₄O₇, to 0.11 eV, so a level or a Fermi level under that lies in that band."], "conventions": "Edges, levels and orbitals count from each functional's own valence edge of amorphous InGaZn₄O₇, where that layer comes nearest to the defect. A formation energy has the Fermi level there, and exchanges atoms with O₂ molecules. Atoms keep their numbers in the clean stack. The near atoms' places count from the defect's centre, with z across the layers. Each is at its periodic image nearest that, so a bond may cross the cell's edge. An IAO charge is an atom's charge in our DFT code's intrinsic atomic orbitals. A distortion includes any shift of whole layers against each other, which so small a cell can exaggerate.", "band_edges_eV": {"HSE06": {"amorphous InGaZn₄O₇": {"valence": 0.0, "conduction": 2.47}, "amorphous Al₂O₃": {"valence": 0.11, "conduction": 5.55}}, "HISS": {"amorphous InGaZn₄O₇": {"valence": 0.0, "conduction": 3.4}, "amorphous Al₂O₃": {"valence": 0.02, "conduction": 6.53}}, "TASK": {"amorphous InGaZn₄O₇": {"valence": 0.0, "conduction": 2.25}, "amorphous Al₂O₃": {"valence": -0.03, "conduction": 6.09}}, "r²SCAN": {"amorphous InGaZn₄O₇": {"valence": 0.0, "conduction": 1.32}, "amorphous Al₂O₃": {"valence": 0.06, "conduction": 4.44}}}, "lowest held charges as the Fermi level rises through the gap of amorphous InGaZn₄O₇": {"HSE06": ["+1", "0", "−2"], "HISS": ["+1", "0", "−2"], "TASK": ["−1", "−2"], "r²SCAN": ["+1", "−1", "−2"]}, "charge_transition_levels": [{"charges": "+1/0", "eV": {"HSE06": 0.99, "HISS": 1.41, "TASK": 0.11, "r²SCAN": 0.14}, "against amorphous InGaZn₄O₇": {"in the gap": ["HSE06", "HISS", "TASK", "r²SCAN"]}, "in_HSE06": {"both_charges_can_be_the_lowest": true, "mass_weighted_distortion_angstrom_root_u": 27.8, "note": "The two charges differ in their bonds, so the distortion and any relaxation energy include that rebonding, which may have a barrier.", "from the edges of amorphous InGaZn₄O₇, eV": {"over_valence": 0.99, "under_conduction": 1.48}, "from the edges of amorphous Al₂O₃, eV": {"over_valence": 0.88, "under_conduction": 4.56}, "at the fixed atoms of charge +1": {"vertical_level_eV": 2.71, "relaxation_energy_eV": 1.72}, "eV in a cell of twice the area": 1.07}}, {"charges": "+1/−1", "eV": {"HSE06": 1.23, "HISS": 1.77, "TASK": -0.01, "r²SCAN": 0.12}, "against amorphous InGaZn₄O₇": {"in the gap": ["HSE06", "HISS", "r²SCAN"], "under the valence edge": ["TASK"]}}, {"charges": "0/−1", "eV": {"HSE06": 1.47, "HISS": 2.13, "TASK": -0.14, "r²SCAN": 0.1}, "against amorphous InGaZn₄O₇": {"in the gap": ["HSE06", "HISS", "r²SCAN"], "under the valence edge": ["TASK"]}, "in_HSE06": {"both_charges_can_be_the_lowest": false, "mass_weighted_distortion_angstrom_root_u": 8.6, "note": "The two charges differ in their bonds, so the distortion and any relaxation energy include that rebonding, which may have a barrier.", "from the edges of amorphous InGaZn₄O₇, eV": {"over_valence": 1.47, "under_conduction": 1.01}, "from the edges of amorphous Al₂O₃, eV": {"over_valence": 1.36, "under_conduction": 4.08}, "eV in a cell of twice the area": 1.3}}, {"charges": "0/−2", "eV": {"HSE06": 1.3, "HISS": 1.78, "TASK": 0.17, "r²SCAN": 0.38}, "against amorphous InGaZn₄O₇": {"in the gap": ["HSE06", "HISS", "TASK", "r²SCAN"]}, "in_HSE06": {"both_charges_can_be_the_lowest": true, "mass_weighted_distortion_angstrom_root_u": 13.5, "note": "The two charges differ in their bonds, so the distortion and any relaxation energy include that rebonding, which may have a barrier.", "from the edges of amorphous InGaZn₄O₇, eV": {"over_valence": 1.3, "under_conduction": 1.17}, "from the edges of amorphous Al₂O₃, eV": {"over_valence": 1.19, "under_conduction": 4.25}, "eV in a cell of twice the area": 1.26}}, {"charges": "−1/−2", "eV": {"HSE06": 1.13, "HISS": 1.43, "TASK": 0.48, "r²SCAN": 0.65}, "against amorphous InGaZn₄O₇": {"in the gap": ["HSE06", "HISS", "TASK", "r²SCAN"]}, "in_HSE06": {"both_charges_can_be_the_lowest": false, "mass_weighted_distortion_angstrom_root_u": 9.1, "note": "The two charges differ in their bonds, so the distortion and any relaxation energy include that rebonding, which may have a barrier.", "note_on_the_distortion": "Its largest move is Zn53's, about 6 Å from the defect, and may be a rearrangement of the stack's own. The atoms within 5 Å of the defect give 5.0 Å√u.", "from the edges of amorphous InGaZn₄O₇, eV": {"over_valence": 1.13, "under_conduction": 1.34}, "from the edges of amorphous Al₂O₃, eV": {"over_valence": 1.03, "under_conduction": 4.41}, "at the fixed atoms of charge −1": {"vertical_level_eV": 2.62, "relaxation_energy_eV": 1.49}, "at the fixed atoms of charge −2": {"vertical_level_eV": 0.23, "relaxation_energy_eV": 0.91}, "eV in a cell of twice the area": 1.23}}], "U = E(q+1) + E(q−1) − 2E(q), in eV, by q": {"0": {"HSE06": 0.48, "HISS": 0.73, "TASK": -0.25, "r²SCAN": -0.04}, "−1": {"HSE06": -0.33, "HISS": -0.71, "TASK": 0.61, "r²SCAN": 0.55}}, "charge_states": [{"charge": "+1", "formation_energy_eV": {"HSE06": 0.32, "HISS": -0.29, "r²SCAN": 1.06}, "in_HSE06": {"net_spin_moment_mu_B": 1, "atoms": [{"atom": "O274", "bonds_angstrom": {"Al166": 1.803, "Zn38": 1.933, "Zn52": 2.015, "Zn45": 2.164}, "bond_angles_degrees": [86.3, 101.8, 107.7, 114.8, 117.3, 124.7], "iao_charge": -1.17}, {"atom": "O118", "bonds_angstrom": {"O219": 1.304, "Zn64": 2.165}, "bond_angles_degrees": [113.8], "iao_charge": -0.32, "iao_charge_in_the_clean_stack": -1.18}, {"atom": "O219", "bonds_angstrom": {"O118": 1.304, "Zn45": 2.18, "In14": 2.228}, "bond_angles_degrees": [94.7, 118.7, 121.1], "iao_charge": -0.32, "iao_charge_in_the_clean_stack": -1.23}, {"atom": "Ga9", "bonds_angstrom": {"O247": 1.775, "O258": 1.796, "O77": 1.87, "O237": 1.908}, "bond_angles_degrees": [94.7, 101.0, 108.0, 109.0, 119.5, 124.1], "iao_charge": 1.06, "iao_charge_in_the_clean_stack": 1.06}, {"atom": "O104", "bonds_angstrom": {"Al186": 1.731, "Zn38": 1.841, "Zn24": 2.113}, "bond_angles_degrees": [95.2, 114.8, 147.4], "iao_charge": -1.12, "iao_charge_in_the_clean_stack": -1.06}, {"atom": "Zn28", "bonds_angstrom": {"O103": 1.941, "O122": 1.968, "O123": 2.031, "O91": 2.106}, "bond_angles_degrees": [85.5, 88.5, 110.0, 112.4, 124.0, 127.8], "iao_charge": 1.47, "iao_charge_in_the_clean_stack": 1.46}, {"atom": "Zn38", "bonds_angstrom": {"O104": 1.841, "O274": 1.933, "O102": 1.993, "O77": 2.189}, "bond_angles_degrees": [78.9, 86.6, 93.5, 106.2, 117.2, 148.7], "iao_charge": 1.51, "iao_charge_in_the_clean_stack": 1.51}, {"atom": "O269", "bonds_angstrom": {"Al192": 1.779, "Al146": 1.836, "Zn48": 1.924}, "bond_angles_degrees": [97.4, 107.1, 116.4], "iao_charge": -1.07, "iao_charge_in_the_clean_stack": -1.08}], "new_bonds_angstrom": {"Zn28–O91": 2.11, "Zn38–O77": 2.19, "Zn38–O274": 1.93, "Zn45–O274": 2.16, "Zn52–O274": 2.02, "Zn53–O255": 2.16, "Zn64–O118": 2.17, "O118–O219": 1.3, "Al166–O274": 1.8}, "broken_bonds_angstrom": {"Ga9–O104": 2.72, "Zn28–O219": 3.26, "Zn38–O118": 4.11, "Zn38–O269": 3.0, "Zn45–O118": 2.63, "Zn52–O118": 2.47, "Zn53–O119": 3.24, "Zn64–O219": 2.94, "O118–Al166": 4.45}, "largest_move_of_a_host_atom_angstrom": {"within 5 Å": 3.07, "beyond": 0.91}, "hirshfeld_spins": {"O118": 0.52, "O219": 0.4}, "hyperfine_couplings_MHz": [{"atom": "O118", "isotope": "O-17", "isotropic": -52.5, "principal_values": [-248.5, 43.5, 47.5]}, {"atom": "O219", "isotope": "O-17", "isotropic": -43.9, "principal_values": [-195.4, 28.9, 34.6]}, {"atom": "O123", "isotope": "O-17", "isotropic": -5.8, "principal_values": [-12.0, -2.8, -2.7]}, {"atom": "O88", "isotope": "O-17", "isotropic": -3.9, "principal_values": [-10.0, -0.9, -0.9]}], "localised_orbitals": [{"eV": 2.25, "spin": "down", "filling": 0.0, "share_on_the_near_atoms": 0.88, "largest_shares": {"O118": 0.48, "O219": 0.37}}], "included_correction_for_periodic_images_eV": -0.02, "near_atoms_angstrom": {"O104": [1.05, 0.11, -0.31], "Zn38": [-0.52, 0.79, -0.98], "Al186": [1.16, 0.1, 1.42], "O77": [-1.22, -1.17, -1.68], "O261": [0.32, 1.64, 1.9], "O230": [0.15, -0.86, 2.45], "Ga9": [0.4, -2.09, -1.77], "O247": [1.33, -2.61, -0.35], "O115": [-1.96, -2.0, 1.05], "Zn24": [2.72, -1.15, -0.61], "O274": [-1.75, 2.27, -1.14], "O102": [-0.25, 0.96, -2.95], "Ga4": [-2.68, -1.54, -0.61], "O252": [-2.36, 0.31, 2.2], "O273": [2.83, -0.64, 1.49], "O269": [1.46, 2.99, -0.58], "Al192": [1.28, 2.92, 1.19], "O237": [1.89, -1.28, -2.65], "Al146": [3.11, 2.2, -0.69], "Al166": [-2.16, 3.4, 0.2], "Zn45": [-0.44, 3.01, -2.69], "Zn52": [-3.34, 1.4, -2.03], "O258": [-0.08, -3.54, -2.71], "Zn48": [1.37, 4.85, -1.08], "O118": [-2.57, 2.46, -4.13], "O219": [-2.01, 3.63, -4.07], "O123": [-4.94, 2.21, -2.77], "Zn64": [-2.64, 1.63, -6.13], "O91": [3.78, 3.69, -4.86], "Zn28": [-5.21, 3.18, -4.53], "In14": [-1.53, 4.69, -5.97], "O122": [-5.1, 4.88, -3.54], "O103": [-4.32, 2.85, -6.22]}}, "change of HSE06's formation energy in a cell of twice the area, eV": 0.22, "higher_forms_without_the_electronic_search": {"HSE06": [{"eV_higher": 0.23, "net_spin_moment_mu_B": 1, "new_bonds_angstrom": {"Zn28–O91": 2.23, "Zn38–O274": 1.91, "Zn52–O274": 2.0, "O118–O219": 1.31, "Al166–O274": 1.78}, "broken_bonds_angstrom": {"Zn28–O219": 2.47, "Zn38–O118": 3.95, "Zn45–O219": 2.73, "Zn52–O118": 2.61, "Zn64–O219": 2.86, "O118–Al166": 4.22}}], "r²SCAN": [{"eV_higher": 0.13, "net_spin_moment_mu_B": 1, "new_bonds_angstrom": {"Zn38–O274": 1.91, "Zn45–O274": 2.28, "Zn52–O274": 2.0, "Zn64–O118": 2.18, "O118–O219": 1.37, "Al166–O274": 1.79}, "broken_bonds_angstrom": {"Zn28–O219": 2.41, "Zn38–O118": 3.98, "Zn45–O219": 2.62, "Zn52–O118": 2.62, "Zn64–O219": 2.87, "O118–Al166": 4.34}}, {"eV_higher": 0.29, "net_spin_moment_mu_B": 1, "new_bonds_angstrom": {"Zn38–O274": 1.97, "O118–O274": 1.4, "Al166–O211": 2.06, "Al166–O274": 1.9}, "broken_bonds_angstrom": {"Zn38–O118": 2.73, "O118–Al166": 2.75}}, {"eV_higher": 0.58, "net_spin_moment_mu_B": 1, "new_bonds_angstrom": {"Ga4–O114": 2.1, "Ga4–O274": 1.99, "Zn34–O143": 2.25, "Al168–O274": 1.89, "O215–O274": 1.48}, "broken_bonds_angstrom": {"Ga4–O215": 3.01, "Ga9–O104": 2.61, "Zn38–O269": 3.28}}]}}, {"charge": "0", "formation_energy_eV": {"HSE06": 1.3, "HISS": 1.12, "r²SCAN": 1.2}, "in_HSE06": {"net_spin_moment_mu_B": 0, "atoms": [{"atom": "O274", "bonds_angstrom": {"Al186": 1.751, "Ga4": 1.884, "Zn38": 1.912}, "bond_angles_degrees": [103.9, 118.1, 126.6], "iao_charge": -0.98}, {"atom": "Ga4", "bonds_angstrom": {"O115": 1.844, "O77": 1.862, "O274": 1.884, "O215": 1.888}, "bond_angles_degrees": [90.1, 104.7, 108.1, 108.3, 119.8, 126.1], "iao_charge": 1.13, "iao_charge_in_the_clean_stack": 1.13}, {"atom": "O248", "bonds_angstrom": {"Al185": 1.792, "Ga5": 1.844, "Zn34": 1.975}, "bond_angles_degrees": [90.0, 103.4, 118.1], "iao_charge": -0.96, "iao_charge_in_the_clean_stack": -0.84}, {"atom": "Ga9", "bonds_angstrom": {"O258": 1.789, "O247": 1.81, "O77": 1.84, "O237": 1.85}, "bond_angles_degrees": [98.2, 98.7, 107.7, 114.9, 117.2, 120.8], "iao_charge": 1.08, "iao_charge_in_the_clean_stack": 1.06}, {"atom": "O104", "bonds_angstrom": {"O255": 1.469, "Al146": 1.861, "Zn24": 1.938}, "bond_angles_degrees": [73.1, 103.3, 158.6], "iao_charge": -0.59, "iao_charge_in_the_clean_stack": -1.06}, {"atom": "Zn24", "bonds_angstrom": {"O203": 1.849, "O247": 1.91, "O104": 1.938, "O273": 2.186}, "bond_angles_degrees": [79.8, 95.3, 98.0, 109.2, 118.3, 132.5], "iao_charge": 1.55, "iao_charge_in_the_clean_stack": 1.56}, {"atom": "O255", "bonds_angstrom": {"O104": 1.469, "Al144": 1.939, "Al146": 2.008, "Zn34": 2.24}, "bond_angles_degrees": [62.5, 90.1, 97.1, 105.2, 119.8, 171.6], "iao_charge": -0.53, "iao_charge_in_the_clean_stack": -1.07}, {"atom": "Zn38", "bonds_angstrom": {"O274": 1.912, "O118": 1.948, "O102": 1.967, "O269": 1.985}, "bond_angles_degrees": [88.9, 105.8, 109.8, 114.4, 116.9, 118.9], "iao_charge": 1.51, "iao_charge_in_the_clean_stack": 1.51}], "new_bonds_angstrom": {"Ga4–O274": 1.88, "Zn38–O274": 1.91, "O104–Al146": 1.86, "O104–O255": 1.47, "Al186–O274": 1.75}, "broken_bonds_angstrom": {"Ga4–O248": 3.53, "Ga9–O104": 3.79, "Zn24–O255": 2.69, "Zn38–O104": 3.38, "O104–Al186": 3.25}, "largest_move_of_a_host_atom_angstrom": {"within 5 Å": 2.43, "beyond": 0.59}, "included_correction_for_periodic_images_eV": -0.01, "near_atoms_angstrom": {"O274": [0.0, 0.0, 0.0], "Al186": [0.97, -0.01, 1.46], "Ga4": [-1.71, -0.76, -0.21], "Zn38": [-0.09, 1.62, -1.02], "O77": [-1.26, -1.31, -1.93], "O261": [0.45, 1.63, 2.04], "O230": [0.16, -0.97, 2.59], "O247": [1.2, -2.59, -0.37], "Ga9": [0.36, -2.19, -1.93], "O115": [-1.84, -2.0, 1.15], "O102": [-0.19, 1.06, -2.9], "O273": [2.71, -0.59, 1.44], "O269": [1.41, 2.81, -0.52], "O252": [-2.28, 0.28, 2.23], "Zn24": [2.77, -1.52, -0.54], "O104": [3.04, 0.34, -1.03], "O118": [-1.88, 2.37, -1.18], "O215": [-3.34, 0.18, -0.3], "O237": [1.78, -1.36, -2.78], "Al146": [3.17, 2.18, -0.82], "O255": [4.4, 0.62, -0.54], "Al144": [4.26, 0.55, 1.39], "O258": [-0.16, -3.73, -2.68], "O203": [4.41, -2.33, -0.29], "Zn34": [-5.08, -1.02, -0.49], "O248": [-4.43, -2.36, -1.79], "Ga5": [-4.47, -1.45, -3.4], "Al185": [5.18, -3.42, -1.39]}}, "change of HSE06's formation energy in a cell of twice the area, eV": 0.3, "higher_forms_without_the_electronic_search": {"HSE06": [{"eV_higher": 0.14, "net_spin_moment_mu_B": 0, "new_bonds_angstrom": {"Zn38–O274": 1.91, "Zn45–O274": 2.25, "Zn52–O274": 2.0, "Zn64–O118": 2.06, "O118–O219": 1.47, "Al166–O274": 1.78}, "broken_bonds_angstrom": {"Zn38–O118": 3.95, "Zn45–O219": 2.38, "Zn52–O118": 2.44, "Zn64–O219": 2.92, "O118–Al166": 4.4}}], "r²SCAN": [{"eV_higher": 0.05, "net_spin_moment_mu_B": 0, "new_bonds_angstrom": {"Zn38–O274": 1.91, "Zn45–O274": 2.22, "Zn52–O274": 2.01, "Zn64–O118": 2.06, "O118–O219": 1.5, "Al166–O274": 1.78}, "broken_bonds_angstrom": {"Zn38–O118": 3.93, "Zn45–O219": 2.33, "Zn52–O118": 2.38, "Zn64–O219": 2.96, "O118–Al166": 4.37}}, {"eV_higher": 0.1, "net_spin_moment_mu_B": 0, "new_bonds_angstrom": {"Ga4–O274": 1.89, "Zn24–O104": 1.96, "Zn34–O248": 1.99, "Zn38–O274": 1.91, "O87–Al192": 2.08, "O101–Al186": 2.0, "O104–Al146": 1.9, "O104–O255": 1.51, "Al179–O230": 1.98, "Al186–O274": 1.82}, "broken_bonds_angstrom": {"Ga4–O248": 3.69, "Ga9–O104": 3.69, "Zn24–O237": 2.74, "Zn24–O255": 2.72, "Zn34–O255": 2.32, "Zn38–O104": 3.44, "O101–Al149": 2.9, "O104–Al186": 3.17, "Al181–O230": 2.95}}, {"eV_higher": 0.15, "net_spin_moment_mu_B": 0, "new_bonds_angstrom": {"Zn38–O274": 1.92, "O118–O274": 1.46, "Al166–O211": 2.25, "Al166–O274": 1.82}, "broken_bonds_angstrom": {"Zn38–O118": 2.71, "O118–Al166": 2.68}}, {"eV_higher": 0.23, "net_spin_moment_mu_B": 0, "new_bonds_angstrom": {"Ga4–O274": 1.81, "Zn24–O104": 1.96, "Zn34–O248": 2.0, "Zn38–O274": 1.9, "O104–Al146": 2.01, "Al186–O274": 1.81}, "broken_bonds_angstrom": {"Ga4–O248": 3.21, "Ga9–O104": 3.31}}, {"eV_higher": 0.31, "net_spin_moment_mu_B": 0, "new_bonds_angstrom": {"Ga4–O114": 2.16, "Zn34–O274": 1.95, "Zn52–O274": 1.98, "O215–O274": 1.48}, "broken_bonds_angstrom": {"Zn34–O215": 2.8, "Zn38–O269": 3.18, "Zn52–O215": 2.78}}, {"eV_higher": 0.37, "net_spin_moment_mu_B": 0, "new_bonds_angstrom": {"Ga4–O274": 1.93, "Zn38–O274": 2.04, "O104–O274": 1.54, "Al186–O274": 2.09}, "broken_bonds_angstrom": {"Ga4–O248": 3.07, "Ga9–O104": 2.7}}, {"eV_higher": 0.41, "net_spin_moment_mu_B": 0, "new_bonds_angstrom": {"Ga4–O114": 2.08, "Ga4–O274": 1.92, "Zn38–O274": 2.13, "O215–O274": 1.48}, "broken_bonds_angstrom": {"Ga4–O215": 2.99, "Ga9–O104": 2.71, "Zn38–O269": 3.15}}, {"eV_higher": 0.46, "net_spin_moment_mu_B": 0, "new_bonds_angstrom": {"Ga4–O114": 2.06, "Zn34–O143": 2.18, "Zn52–O274": 1.99, "Al168–O274": 1.84, "O215–O274": 1.45}, "broken_bonds_angstrom": {"Zn34–O222": 2.46, "Zn52–O215": 2.56, "Al168–O215": 2.73}}, {"eV_higher": 0.53, "net_spin_moment_mu_B": 0, "new_bonds_angstrom": {"Ga4–O274": 1.85, "Zn34–O143": 2.27, "Zn38–O274": 2.17, "O77–O274": 1.45}, "broken_bonds_angstrom": {"Ga4–O77": 2.7, "Ga9–O104": 2.94, "Zn34–O222": 2.43, "Zn38–O269": 2.53}}, {"eV_higher": 0.69, "net_spin_moment_mu_B": 0, "new_bonds_angstrom": {"Zn38–O274": 2.19, "Zn52–O274": 1.96, "O118–O274": 1.53, "Al166–O274": 1.94}, "broken_bonds_angstrom": {"Zn52–O118": 3.0}}]}}, {"charge": "−1", "formation_energy_eV": {"HSE06": 2.77, "HISS": 3.25, "r²SCAN": 1.3}, "in_HSE06": {"net_spin_moment_mu_B": 1, "atoms": [{"atom": "O274", "bonds_angstrom": {"Al186": 1.786, "Ga4": 1.802, "Zn38": 1.893}, "bond_angles_degrees": [104.8, 117.1, 137.5], "iao_charge": -0.96}, {"atom": "O104", "bonds_angstrom": {"Al146": 1.957, "Zn24": 1.99, "Al186": 2.007, "Zn38": 2.249}, "bond_angles_degrees": [86.3, 92.4, 99.0, 109.9, 126.0, 144.8], "iao_charge": -0.8, "iao_charge_in_the_clean_stack": -1.06}, {"atom": "O255", "bonds_angstrom": {"Al146": 1.882, "Al144": 1.925, "Zn34": 2.153, "Zn24": 2.165}, "bond_angles_degrees": [85.5, 88.3, 94.5, 97.3, 105.8, 166.9], "iao_charge": -0.91, "iao_charge_in_the_clean_stack": -1.07}, {"atom": "Ga4", "bonds_angstrom": {"O274": 1.802, "O115": 1.85, "O77": 1.869, "O215": 1.871}, "bond_angles_degrees": [95.1, 100.9, 111.4, 112.9, 114.0, 120.3], "iao_charge": 1.14, "iao_charge_in_the_clean_stack": 1.13}, {"atom": "O248", "bonds_angstrom": {"Al185": 1.799, "Ga5": 1.839, "Zn34": 2.007}, "bond_angles_degrees": [89.6, 101.9, 116.1], "iao_charge": -0.95, "iao_charge_in_the_clean_stack": -0.84}, {"atom": "Ga9", "bonds_angstrom": {"O258": 1.787, "O247": 1.8, "O77": 1.851, "O237": 1.88}, "bond_angles_degrees": [95.8, 96.2, 109.8, 116.2, 119.6, 120.4], "iao_charge": 1.08, "iao_charge_in_the_clean_stack": 1.06}], "new_bonds_angstrom": {"Ga4–O274": 1.8, "Zn38–O274": 1.89, "O104–Al146": 1.96, "Al186–O274": 1.79}, "broken_bonds_angstrom": {"Ga4–O248": 3.3, "Ga9–O104": 3.36}, "largest_move_of_a_host_atom_angstrom": {"within 5 Å": 1.35, "beyond": 0.29}, "hirshfeld_spins": {"O104": 0.46, "O255": 0.32, "O274": 0.07}, "hyperfine_couplings_MHz": [{"atom": "O104", "isotope": "O-17", "isotropic": -32.4, "principal_values": [-201.9, 52.2, 52.4]}, {"atom": "O255", "isotope": "O-17", "isotropic": -40.4, "principal_values": [-154.3, 16.2, 16.7]}, {"atom": "Zn24", "isotope": "Zn-67", "isotropic": -44.4, "principal_values": [-51.9, -44.5, -36.7]}, {"atom": "O274", "isotope": "O-17", "isotropic": -20.3, "principal_values": [-47.5, -6.9, -6.5]}], "localised_orbitals": [{"eV": 2.07, "spin": "down", "filling": 0.0, "share_on_the_near_atoms": 0.56, "largest_shares": {"O104": 0.42, "O255": 0.29, "O274": 0.07}}], "included_correction_for_periodic_images_eV": 0.08, "near_atoms_angstrom": {"O274": [-0.43, 0.16, 0.13], "Al186": [0.99, 0.01, 1.21], "Zn38": [-0.05, 1.66, -0.96], "O104": [1.87, 0.58, -0.5], "Ga4": [-1.89, -0.81, -0.28], "O247": [1.21, -2.32, -0.23], "O261": [0.47, 1.67, 1.99], "O230": [0.18, -0.87, 2.5], "O77": [-1.26, -1.36, -1.95], "Ga9": [0.42, -2.13, -1.84], "O115": [-1.93, -2.0, 1.13], "O102": [-0.21, 1.04, -2.87], "Zn24": [2.85, -1.14, -0.68], "O273": [2.75, -0.58, 1.51], "O252": [-2.35, 0.31, 2.27], "O118": [-1.86, 2.47, -1.23], "O269": [1.4, 2.99, -0.42], "O215": [-3.45, 0.21, -0.36], "O237": [1.9, -1.33, -2.68], "Al146": [3.11, 2.08, -0.71], "O255": [4.19, 0.55, -0.53], "Al144": [4.26, 0.52, 1.4], "O258": [-0.01, -3.65, -2.69], "O248": [-4.44, -2.3, -1.75], "Zn34": [-5.23, -0.92, -0.54], "Ga5": [-4.46, -1.44, -3.38], "Al185": [5.16, -3.38, -1.41]}}, "change of HSE06's formation energy in a cell of twice the area, eV": 0.13, "higher_forms_without_the_electronic_search": {"HSE06": [{"eV_higher": 0.11, "net_spin_moment_mu_B": 1, "new_bonds_angstrom": {"Ga4–O274": 1.8, "Zn38–O274": 1.91, "Zn53–O255": 2.28, "O104–Al146": 1.98, "Al179–O230": 2.01, "Al186–O274": 1.8}, "broken_bonds_angstrom": {"Ga4–O248": 3.32, "Ga9–O104": 3.36, "Zn53–O119": 3.06, "Al181–O230": 2.85}}], "r²SCAN": [{"eV_higher": 0.08, "net_spin_moment_mu_B": 1, "new_bonds_angstrom": {"Ga4–O274": 1.8, "Zn24–O104": 1.97, "Zn38–O274": 1.92, "O104–Al146": 1.97, "Al179–O230": 2.02, "Al186–O274": 1.81}, "broken_bonds_angstrom": {"Ga4–O248": 3.24, "Ga9–O104": 3.31, "Al181–O230": 2.85}}, {"eV_higher": 0.41, "net_spin_moment_mu_B": 1, "new_bonds_angstrom": {"Ga4–O274": 1.78, "Zn24–O104": 1.98, "Zn34–O248": 2.0, "Zn38–O274": 1.91, "O104–Al146": 1.94, "Al186–O247": 1.92, "Al186–O274": 1.81}, "broken_bonds_angstrom": {"Ga4–O248": 3.24, "Ga9–O104": 3.21, "Zn24–O247": 2.52, "Al181–O230": 2.59, "Al186–O261": 2.75}}]}}, {"charge": "−2", "formation_energy_eV": {"HSE06": 3.9, "HISS": 4.67, "r²SCAN": 1.96}, "in_HSE06": {"net_spin_moment_mu_B": 0, "atoms": [{"atom": "O274", "bonds_angstrom": {"Ga4": 1.779, "Al186": 1.812, "Zn38": 1.946}, "bond_angles_degrees": [94.5, 112.4, 139.7], "iao_charge": -0.97}, {"atom": "Ga4", "bonds_angstrom": {"O274": 1.779, "O115": 1.855, "O77": 1.861, "O215": 1.87}, "bond_angles_degrees": [98.3, 102.1, 107.8, 110.7, 113.6, 121.8], "iao_charge": 1.12, "iao_charge_in_the_clean_stack": 1.13}, {"atom": "O248", "bonds_angstrom": {"Al185": 1.8, "Ga5": 1.839, "Zn34": 2.024}, "bond_angles_degrees": [89.0, 100.7, 114.7], "iao_charge": -0.95, "iao_charge_in_the_clean_stack": -0.84}, {"atom": "Ga9", "bonds_angstrom": {"O258": 1.789, "O247": 1.79, "O77": 1.853, "O237": 1.871}, "bond_angles_degrees": [96.4, 97.7, 110.7, 116.6, 117.0, 119.8], "iao_charge": 1.07, "iao_charge_in_the_clean_stack": 1.06}, {"atom": "O104", "bonds_angstrom": {"Al186": 1.872, "Al146": 1.924, "Zn24": 2.011, "Zn38": 2.033}, "bond_angles_degrees": [89.9, 91.7, 103.1, 104.2, 124.4, 145.5], "iao_charge": -1.08, "iao_charge_in_the_clean_stack": -1.06}, {"atom": "Zn53", "bonds_angstrom": {"O143": 1.924, "O123": 1.925, "O78": 2.027, "O255": 2.099}, "bond_angles_degrees": [85.5, 103.5, 105.2, 115.3, 117.0, 121.3], "iao_charge": 1.5, "iao_charge_in_the_clean_stack": 1.5}, {"atom": "O119", "bonds_angstrom": {"Ga2": 1.77, "Zn51": 1.871, "Zn57": 1.926}, "bond_angles_degrees": [101.0, 107.4, 114.2], "iao_charge": -1.12, "iao_charge_in_the_clean_stack": -1.14}, {"atom": "Zn60", "bonds_angstrom": {"O93": 1.939, "O110": 1.955, "O79": 1.97, "O253": 2.183}, "bond_angles_degrees": [81.9, 83.5, 110.4, 110.9, 123.6, 125.3], "iao_charge": 1.47, "iao_charge_in_the_clean_stack": 1.47}], "new_bonds_angstrom": {"Ga4–O274": 1.78, "Zn38–O274": 1.95, "Zn53–O255": 2.1, "O104–Al146": 1.92, "Al179–O230": 1.98, "Al186–O274": 1.81}, "broken_bonds_angstrom": {"Ga4–O248": 3.3, "Ga9–O104": 3.35, "Zn53–O119": 3.24, "Zn60–O80": 2.6, "Al181–O230": 2.92}, "largest_move_of_a_host_atom_angstrom": {"within 5 Å": 1.32, "beyond": 0.87}, "included_correction_for_periodic_images_eV": 0.28, "near_atoms_angstrom": {"O274": [-0.54, 0.2, 0.38], "Al186": [1.09, 0.06, 1.17], "Zn38": [0.04, 1.53, -0.92], "O104": [1.8, 0.62, -0.47], "Ga4": [-1.84, -0.83, -0.24], "O77": [-1.18, -1.34, -1.9], "O247": [1.25, -2.31, -0.23], "O261": [0.5, 1.69, 2.04], "O230": [0.8, -1.03, 2.51], "Ga9": [0.49, -2.14, -1.84], "O115": [-1.93, -2.02, 1.19], "O102": [-0.18, 1.01, -2.87], "Zn24": [2.9, -1.05, -0.64], "O118": [-1.75, 2.45, -1.21], "O273": [2.96, -0.55, 1.42], "O269": [1.45, 3.05, -0.35], "O252": [-2.43, 0.22, 2.39], "O215": [-3.4, 0.2, -0.33], "O237": [1.94, -1.33, -2.71], "Al146": [3.09, 2.05, -0.66], "O78": [2.87, 1.83, -2.7], "O255": [4.39, 0.63, -0.67], "O258": [0.02, -3.65, -2.68], "O248": [-4.37, -2.32, -1.76], "Zn34": [-5.19, -0.91, -0.56], "Zn53": [4.71, 0.98, -2.71], "Ga5": [-4.42, -1.46, -3.38], "O123": [-4.81, 2.21, -2.73], "O143": [4.86, -0.76, -3.51], "Al185": [5.21, -3.38, -1.43], "Ga2": [3.15, -0.09, -6.32], "O119": [4.24, 1.24, -5.91], "Zn57": [3.48, 2.86, -6.62], "Zn51": [-5.12, 1.19, -6.8], "O253": [1.82, -5.42, -7.41], "O93": [3.55, -3.72, -8.6], "O110": [0.43, -3.76, -10.02], "Zn60": [2.06, -4.65, -9.43], "O79": [2.04, 4.44, -9.92]}}, "change of HSE06's formation energy in a cell of twice the area, eV": 0.23, "higher_forms_without_the_electronic_search": {"HSE06": [{"eV_higher": 0.04, "net_spin_moment_mu_B": 0, "new_bonds_angstrom": {"Ga4–O274": 1.77, "Zn38–O274": 1.91, "Zn53–O255": 2.13, "O104–Al146": 1.92, "Al186–O274": 1.8}, "broken_bonds_angstrom": {"Ga4–O248": 3.26, "Ga9–O104": 3.37, "Zn53–O119": 3.23, "Zn60–O80": 2.62}}], "r²SCAN": [{"eV_higher": 0.03, "net_spin_moment_mu_B": 0, "new_bonds_angstrom": {"Ga4–O274": 1.78, "Zn24–O104": 1.99, "Zn38–O274": 1.92, "Zn53–O255": 2.14, "O104–Al146": 1.92, "Al186–O274": 1.8}, "broken_bonds_angstrom": {"Ga4–O248": 3.21, "Ga9–O104": 3.35, "Zn53–O119": 3.14}}, {"eV_higher": 0.08, "net_spin_moment_mu_B": 0, "new_bonds_angstrom": {"Ga4–O274": 1.79, "Zn24–O104": 1.99, "Zn38–O274": 1.93, "Zn53–O255": 2.12, "O104–Al146": 1.94, "Al179–O230": 1.99, "Al186–O247": 1.97, "Al186–O274": 1.8}, "broken_bonds_angstrom": {"Ga4–O248": 3.26, "Ga9–O104": 3.23, "Zn24–O247": 2.37, "Zn53–O119": 3.11, "Al181–O230": 2.98, "Al186–O261": 2.84}}]}}], "to_add_to_HSE06's_formation_energies_eV": {"with O from amorphous Al₂O₃ that is in equilibrium with the element Al": 5.0}, "HSE06's levels beyond that range, without the electronic search, eV": {"+2/+1": -0.36}, "charges_tried_and_not_held": {"r²SCAN": {"+2": "a hole lay in the stack's own filled states, wholly or in part"}}, "agreement_of_the_functionals": {"formation_energies_of_one_sign": "3 of 4"}, "run_times": ["r²SCAN relaxation in our DFT code, 36 runs (273 to 274 atoms): 41 to 1,725 s each on 16 vCPUs (AMD EPYC, AMD EPYC 9755, Intel Xeon, Intel Xeon 6975P-C, Intel Xeon Platinum 8488C).", "search of the defect's forms with the learned potential PET-MAD, 2 runs (274 atoms): 424 to 564 s each on 16 vCPUs (AMD EPYC).", "r²SCAN single point with a search for lower states in our DFT code, 7 runs (273 to 274 atoms): 156 to 424 s each on 16 vCPUs (AMD EPYC, Intel Xeon, Intel Xeon 6975P-C, Intel Xeon Platinum 8488C).", "r²SCAN rough single points on the proposed forms in our DFT code, 8 runs (274 atoms): 124 to 390 s each on 16 vCPUs (AMD EPYC, Intel Xeon).", "relaxations with a learned potential, and not DFT, 8 runs (274 atoms): 12 to 23 s each on one shared H100.", "HSE06 relaxation in our DFT code, 6 runs (273 to 274 atoms): 400 to 3,407 s each on 16 vCPUs (AMD EPYC, AMD EPYC 9755, Intel Xeon, Intel Xeon 6975P-C, Intel Xeon Platinum 8375C).", "HSE06 single point with a search for lower states in our DFT code, 5 runs (273 to 274 atoms): 607 to 973 s each on 32 vCPUs (AMD EPYC, Intel Xeon).", "HSE06 relaxation in our DFT code, 5 runs (274 atoms): 787 to 2,119 s each on 32 vCPUs (AMD EPYC, Intel Xeon).", "HISS single point with a search for lower states in our DFT code, 4 runs (274 atoms): 58 to 73 s each on one H100.", "HISS single point with a search for lower states in our DFT code (273 atoms): 625 s on 32 vCPUs (AMD EPYC).", "TASK single point with a search for lower states in our DFT code, 4 runs (274 atoms): 13 to 21 s each on one H100.", "TASK single point with a search for lower states in our DFT code (273 atoms): 135 s on 16 vCPUs (AMD EPYC).", "HSE06 single point with a search for lower states in our DFT code, 3 runs (274 atoms): 47 to 105 s each on one H100.", "r²SCAN relaxation in our DFT code (273 atoms): 17 s on one H100.", "HSE06 relaxation in our DFT code (546 atoms): 30 s on one H200.", "HSE06 relaxation in our DFT code, 4 runs (547 atoms): 46 to 120 s each on one H100."]}